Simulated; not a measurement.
{"formula": "Fe5B2P", "space_group": "I4/mcm", "property": "surface energy and work function", "of": {"face": "(0 0 1)", "terminations": ["P, with 2 Fe at 1.14 Å beneath it as cut", "2 Fe, with FeB2 at 1.43 Å beneath it as cut"]}, "method": {"name": "r²SCAN on a slab", "program": "dft", "known_error": "In our r²SCAN tests on four faces of Fe and Ni, work functions were 0.25 to 1.0 eV too low, and Fe's mean surface energy matched measurement; other magnets' are untested."}, "notes": ["The slab was started in the crystal's magnetic order, and no other was tried at the face.", "The surface stress is rough: in our test on one face of a metal, it went from 0.8 to 1.9 N/m with the mesh and the thickness.", "The moments are sizes, for each element's outermost atoms, however deep those lie. Each is within a sphere whose radius is about 0.4 of its atom's shortest bond, so a change in that bond at the face changes the value by that alone.", "The cut breaks 33.2 Fe–P (2.34 to 2.57 Å) and 13.3 Fe–Fe (2.60 Å) bonds per nm², for the two new faces together.", "The slab's two sides differ, so its energy and stress are their means, and any pair of numbers is in the order of the terminations.", "The slab is bare and stoichiometric. A learned potential (PET-OMat) chose its cut and starting positions, from which r²SCAN relaxed it, with its middle held. A reconstruction may have been missed, and no other thickness was tried.", "The remaining notes are on the crystal's structure and ground state.", "r²SCAN can give a metal moments that are too large, or that the real one lacks, and can choose the wrong order."], "structure": {"cell": {"a": 5.491, "c": 10.279}, "sites": [["Fe", "4c", 0, 0, 0], ["Fe", "16l", 0.1705, 0.6705, 0.1389], ["B", "8h", 0.3837, 0.8837, 0], ["P", "4a", 0, 0, 0.25]], "relaxed_in": "r²SCAN", "starting_structure": "a measured one from the Crystallography Open Database", "slab": {"atoms": 32, "thickness_A": 10.3, "surface_cell": {"a": 5.49, "b": 5.49, "gamma": 90.0}}}, "values": {"mean_surface_energy_J_per_m2": 1.93, "work_function_eV": [5.03, 4.18], "mean_tensile_surface_stress_averaged_over_directions_N_per_m": 1.3, "outer_atoms_move_out_from_slab_middle_A": [{"P": -0.07}, {"Fe": -0.05}], "moment_within_spheres_of_topmost_atoms_μB": [{"Fe": 2.11}, {"Fe": 2.61}], "their_moment_within_spheres_in_the_crystal_μB": [{"Fe": 2.22}, {"Fe": 2.22}]}, "ground_state": {"method": "r²SCAN", "program": "dft", "energy_above_hull_meV_per_atom": 0, "magnetic_order": "ferromagnetic"}, "notes_on_the_results": {"notes": ["Another cut of this face gives 1.78 J/m²."]}, "run_times": {"this_property": ["The learned potential PET-OMat, first guess at the structure, which DFT may not use (16 atoms): 12 s on 4 vCPUs (AMD EPYC).", "The learned potential PET-OMat, screening and relaxations of candidate slabs, 3 runs (at most 96 atoms): from 55 s (1 face) to 2.9 min (13 faces) on 16 vCPUs, summing to 5.3 min.", "r²SCAN relaxation in a fixed cell (32 atoms, 49 k-points, spin-polarised, cell with vacuum, 5 steps): 77 s on 4 vCPUs (AMD EPYC 9R45).", "r²SCAN relaxation in a fixed cell (32 atoms, 49 k-points, spin-polarised, cell with vacuum, 5 steps): 31 s on 16 vCPUs (AMD EPYC).", "r²SCAN single point, 3 runs (spin-polarised): from 70 s (32 atoms, 100 k-points, cell with vacuum) to 86 s (16 atoms, 1,300 k-points) on 16 vCPUs (AMD EPYC), summing to 3.9 min.", "r²SCAN relaxation in a fixed cell, 3 runs (spin-polarised, cell with vacuum): from 88 s (48 atoms, 36 k-points, 5 steps) to 6.7 min (96 atoms, 28 k-points, 7 steps) on 16 vCPUs (AMD EPYC), summing to 11 min.", "r²SCAN single point, 6 runs (spin-polarised): from 72 s (16 atoms, 1,260 k-points) to 6.0 min (96 atoms, 50 k-points, cell with vacuum) on 16 vCPUs, summing to 15 min.", "Together these used 9.7 vCPU-hours.", "These runs were for 5 cuts of its faces together."]}}